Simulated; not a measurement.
{"formula": "Ca4P2O", "space_group": "I4/mmm", "property": "Seebeck coefficient against doping and temperature", "of": {"carriers": "holes"}, "method": {"name": "Boltzmann equation at a constant relaxation time, on r²SCAN's bands with spin–orbit coupling", "program": "The DFT code and BoltzTraP2 26.3.1"}, "notes": ["BoltzTraP2 interpolated the bands from 94 k-points that symmetry leaves distinct, and misses further points near the edges by about 2 meV.", "Each mass is that of one parabolic band with as many holes and the same conductivity or Seebeck coefficient.", "The values without an axis are for grains of all orientations side by side.", "While one sign of carrier conducts, the coefficient depends on how the relaxation time changes with energy, and not on its length. The second set of values has scattering in proportion to the density of states, which in doped crystals missed measurements by more, nearly always falling short, and sometimes had the wrong sign.", "Doping only moves the Fermi level in the static crystal's bands, which is crude at 10²¹ per cm³. Phonon drag and polarons are left out, and whether the crystal can be so doped or so heated isn't calculated.", "The remaining notes are on the crystal's structure and ground state.", "The gap in r²SCAN is typically 20 to 30% too narrow, by our tests."], "caution": "Some of these results are doubtful; see the notes after them.", "structure": {"cell": {"a": 4.486, "c": 15.042}, "sites": [["Ca", "4c", 0, 0.5, 0], ["Ca", "4e", 0, 0, 0.1732], ["P", "4e", 0, 0, 0.3638], ["O", "2a", 0, 0, 0]], "relaxed_in": "r²SCAN", "starting_structure": "a calculated one from the Materials Project"}, "values": {"net_doping_per_cm3": [1e+18, 1e+19, 1e+20, 1e+21], "seebeck_coefficient_microvolt_per_K": {"300 K": [514, 321, 161, 61], "600 K": [645, 448, 261, 109], "900 K": [712, 514, 320, 146]}, "seebeck_coefficient_with_scattering_by_density_of_states_microvolt_per_K": {"300 K": [427, 235, 85, 25], "600 K": [547, 351, 171, 52], "900 K": [618, 421, 231, 78]}, "seebeck_coefficient_by_axis_microvolt_per_K": {"a": {"300 K": [557, 362, 190, 68], "600 K": [676, 479, 286, 119], "900 K": [734, 536, 340, 158]}, "c": {"300 K": [479, 285, 125, 40], "600 K": [596, 399, 215, 77], "900 K": [661, 463, 271, 104]}}, "conductivity_over_relaxation_time_1e18_per_ohm_m_s": {"300 K": [0.032, 0.31, 2.9, 26], "600 K": [0.028, 0.28, 2.8, 25], "900 K": [0.026, 0.26, 2.5, 23]}, "conductivity_over_relaxation_time_by_axis_1e18_per_ohm_m_s": {"a": {"300 K": [0.021, 0.22, 2.4, 30], "600 K": [0.026, 0.26, 2.7, 29], "900 K": [0.027, 0.27, 2.7, 26]}, "c": {"300 K": [0.053, 0.51, 3.9, 20], "600 K": [0.033, 0.33, 2.9, 18], "900 K": [0.024, 0.24, 2.2, 15]}}, "undoped_seebeck_coefficient_microvolt_per_K": {"900 K": -412}, "undoped_seebeck_coefficient_with_scattering_by_density_of_states_microvolt_per_K": {"900 K": -860}, "undoped_seebeck_coefficient_by_axis_microvolt_per_K": {"a": {"900 K": -518}, "c": {"900 K": 121}}, "undoped_conductivity_over_relaxation_time_1e18_per_ohm_m_s": {"900 K": 0.00027}, "undoped_conductivity_over_relaxation_time_by_axis_1e18_per_ohm_m_s": {"a": {"900 K": 0.00034}, "c": {"900 K": 0.00014}}, "undoped_carriers_of_each_sign_per_cm3": {"900 K": 2900000000000000.0}, "fermi_level_below_the_valence_band_top_eV": {"300 K": [-0.09, -0.02, 0.06, 0.22], "600 K": [-0.24, -0.12, 0.01, 0.2], "900 K": [-0.43, -0.25, -0.06, 0.17]}, "conductivity_mass_in_electron_masses": {"300 K": [0.88, 0.9, 0.97, 1.1], "600 K": [0.99, 1.0, 1.0, 1.1], "900 K": [1.1, 1.1, 1.1, 1.2]}, "seebeck_mass_in_electron_masses": {"300 K": [1.2, 1.2, 1.5, 2.1], "600 K": [1.6, 1.6, 1.7, 2.0], "900 K": [1.8, 1.8, 1.8, 2.0]}, "highest_power_factor_over_relaxation_time_1e10_W_per_m_K2_s": {"300 K": 10, "600 K": 30, "900 K": 48}, "doping_at_that_power_factor_per_cm3": {"300 K": 5e+20, "600 K": 7e+20, "900 K": 9e+20}, "seebeck_coefficient_at_that_power_factor_microvolt_per_K": {"300 K": 84, "600 K": 126, "900 K": 151}, "with_a_coefficient_of_at_least_100_microvolt_per_K": {"highest_power_factor_over_relaxation_time_1e10_W_per_m_K2_s": {"300 K": 9.9}, "doping_at_that_power_factor_per_cm3": {"300 K": 4e+20}, "seebeck_coefficient_at_that_power_factor_microvolt_per_K": {"300 K": 100}}, "gap_of_these_bands_eV": 1.61}, "ground_state": {"method": "r²SCAN", "program": "dft", "energy_above_hull_meV_per_atom": 0, "magnetic_order": "none"}, "notes_on_the_results": {"notes": ["The bands have a gap of 1.61 eV, against a gap of 1.62 eV without spin–orbit coupling.", "Within 0.3 eV of their top, the valence bands have maxima at Γ (one valley), at Γ (one valley, 0.05 eV lower) and at Γ (one valley, 0.09 eV lower).", "The undoped values hang on the gap, and the coefficient above all on the assumption that electrons and holes have the same relaxation time. At 900 K they hold only for a perfect crystal, since a real one's defects can outnumber so few carriers. At 900 K the coefficient can be tens of μV/K off, since the sums count no state over 18 kT from the Fermi level. At 300 and 600 K the gap is too wide for the sums to give them.", "The highest power factor is sought among the dopings of 10¹⁷ to 10²¹ per cm³ that give the coefficient the carriers' own sign, and leave the Fermi level within 0.5 eV of the gap. At 300 K its coefficient is under 100 μV/K in size, so the carriers' own conduction of heat would leave a poor thermoelectric."], "on_the_method": {"known_error": "In our only tests with gaps over 1 eV in r²SCAN, on three oxides and TiCoSb, whose gaps reach 2.2 eV, it fell short of all 14 measured coefficients, typically by a third."}}, "run_times": {"this_property": ["r²SCAN+SOC single point with band energies, 3 runs (7 atoms, 75 k-points): from 8 s (bands at 30 k-points) to 10 s (bands at 51 k-points) on 16 vCPUs (AMD EPYC), summing to 27 s.", "BoltzTraP2, band interpolation and Boltzmann transport (7 atoms, 9 bands, 94 irreducible k-points): 4 s on 4 vCPUs (AMD EPYC).", "BoltzTraP2, band interpolation and search for valleys (7 atoms, 9 bands, 94 irreducible k-points): 3 s on 4 vCPUs (AMD EPYC).", "Together these used 7.7 vCPU-minutes."]}}